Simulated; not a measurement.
{"formula": "TiRhZn4", "space_group": "F-43m", "property": "magnetic ground state among collinear orders", "method": {"name": "r²SCAN", "program": "dft", "known_error": "On metals with no moment on V to Ni or in an f shell in our tests, it told rightly whether a magnet has a net moment or is an antiferromagnet in 4 of 7, gave moments to 7 of 18 that have no magnetic order, and made weak magnets' moments several times too large. Its competing phases and elements may have used any of our builds. Put on one zero, their energies agreed within 0.13 meV per atom in nine of ten, but about one magnetic run in fifty ended in another state."}, "notes": ["The moments are spins alone, and a site's is that within a sphere whose radius is about 0.4 of its atom's shortest bond.", "The polarisation is averaged over about 0.1 eV.", "r²SCAN can give a metal moments that are too large, or that the real one lacks, and can choose the wrong order."], "caution": "Some of these results are doubtful; see the notes after them.", "structure": {"cell": {"a": 6.916}, "sites": [["Ti", "4a", 0, 0, 0], ["Rh", "4c", 0.25, 0.25, 0.25], ["Zn", "16e", 0.6249, 0.6249, 0.6249]], "relaxed_in": "r²SCAN", "starting_structure": "a calculated one from the Alexandria database"}, "values": {"magnetic_order": "ferromagnetic", "kind_of_order_is_decided_in_this_method": true, "net_moment_μB_per_formula_unit": 1.0, "magnetisation_T": 0.14, "site_moments_μB": {"Ti": 0.88, "Rh": -0.05}, "spin_polarisation_at_fermi_level_percent": 100, "whole_band_gap_of_the_insulating_spin_eV": 0.52, "list_of_orders": [{"order": "parallel spins", "energy_meV_per_magnetic_atom": 0}, {"order": "spins opposed in 1/4 of the Ti–Ti pairs at 4.89 Å and half at 6.92 Å", "energy_meV_per_magnetic_atom": 16.8}, {"order": "spins opposed in 2/3 of the Ti–Ti pairs at 4.89 Å and none at 6.92 Å", "energy_meV_per_magnetic_atom": 62}, {"order": "spins opposed in 2/3 of the Ti–Ti pairs at 4.89 Å and 1/3 at 6.92 Å", "energy_meV_per_magnetic_atom": 64}]}, "ground_state": {"method": "r²SCAN", "program": "dft", "energy_above_hull_meV_per_atom": 66}, "notes_on_the_results": {"notes": ["By their coarse meshes of k-points, the list's energies can be several meV off.", "This is the lowest state found from six collinear starts. The list's distances and energies, per Ti, are from rougher runs with fewer k-points, on the structure relaxed from parallel spins. With the two compared states relaxed and with the full k-points, the best other state lies 11.2 meV per Ti higher. The best other state turns over less often than the simplest orders do, as with two layers up and two down, or unevenly, as with one spin in four. Against parallel spins, the lowest of the simplest lies at +59 meV per Ti with the full k-points. The list leaves out further states, from +70 up.", "It is a half-metal, with its gap in the minority spin."]}}